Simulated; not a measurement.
{"formula": "MgCuSi", "space_group": "Imm2", "property": "optical response and colour of a metal", "method": {"name": "r²SCAN", "program": "dft", "known_error": "In our tests on 21 metals, its reflectance near 633 nm missed the measured one by 4 percentage points in the median, but by 19 to 28 in copper, TiN and AuAl₂, and in an earlier test by 38 in VN."}, "notes": ["The spectrum is that of independent particles, without local fields or spin–orbit coupling. The free electrons' damping isn't calculated, but taken as 0.1 eV. The transitions between bands are smeared by 0.1 eV, and their lifetimes, which would smooth peaks and dips, are left out.", "A reflectance is a flat surface's at normal incidence, and the colour is that of its mirror reflection in daylight. They and ε are means over polarisations. The film is free-standing and has that mean ε, and the sunlight is AM1.5G. The sphere is far smaller than the wavelength, and a value for a range is a mean over photon energy.", "r²SCAN puts the filled d bands of Cu too high, so any transitions from them begin too low, in a true metal by some tenths of an eV.", "The lowest plasmon is taken as the first energy at which ε₁ rises through zero with an ε₂ under 2, or under 5 if that zero is sharp. The strongest peak of energy loss can lie far higher. Over 8 eV ε₁ often grazes zero, so the plasmon can be many eV wide, and another zero could have counted. Its energy hasn't been tested against measurement."], "caution": "The crystal's structure or ground state is in some doubt; see the notes after the results.", "structure": {"cell": {"a": 4.075, "b": 6.238, "c": 7.116}, "sites": [["Mg", "2a", 0, 0, 0], ["Mg", "2b", 0, 0.5, 0.0823], ["Cu", "4d", 0, 0.2203, 0.3807], ["Si", "4d", 0, 0.3011, 0.7095]], "relaxed_in": "r²SCAN", "starting_structure": "a calculated one from the Alexandria database"}, "values": {"unscreened_plasma_energy_of_free_electrons_eV": 5.62, "least_unscreened_plasma_energy_over_polarisations_eV": 5.16, "polarisation_of_plasmon_and_onset": "along b", "lowest_plasmon_eV": 15.52, "interband_onset_eV": null, "reflectance_percent": {"450 nm": 60, "550 nm": 57, "633 nm": 49, "650 nm": 49}, "permittivity_at_633_nm": {"ε1": 9.3, "ε2": 22}, "interband_ε2": {"0.5 eV": 14, "0.75 eV": 18, "1 eV": 15, "1.25 eV": 11, "1.5 eV": 15, "2 eV": 22, "3 eV": 22, "5 eV": 7.5}, "colour_CIELAB": {"L*": 79, "a*": -5, "b*": -4, "C*": 6}, "sunlight_absorbed_by_an_opaque_piece_percent": 43, "daylight_through_a_10_nm_film_percent": 17, "width_of_hyperbolic_range_eV": 0.0, "absorption_of_a_small_sphere_in_water_um2_per_um3": {"400 to 700 nm": 9.5, "700 to 1350 nm": 7.0}, "mean_interband_ε2_from_800_to_2500_nm": 15}, "ground_state": {"method": "r²SCAN", "program": "dft", "energy_above_hull_meV_per_atom": 61, "magnetic_order": "none"}, "notes_on_the_results": {"notes": ["The free electrons' plasma energy is 5.62 eV (5.3 along a, 6.3 along b and 5.2 along c). The plasmon is given for light polarised along b, where the crystal conducts best. That polarisation's ε₁ first rises through zero at 1.20 eV, but with an ε₂ of 9.6 that is too damped to count as a plasmon. The lowest zero that is sharp, or has little loss, is the plasmon at 15.52 eV.", "Up to 8 eV, the mean ε₂ of the transitions between bands has local peaks of 18 at 0.8 eV and 27 at 2.3 eV. For light polarised along b, the ε₂ of the transitions between bands is already over 1 at 0.3 eV, the lowest energy that is looked at, so no onset is given. A clear window, in which it stays under 1 just above the plasmon, is looked for only where the plasmon lies under 5 eV.", "At 633 nm, by axis, ε is 12 + 14i along a, 7.6 + 40i along b and 8.6 + 14i along c. Depending on the polarisation, it reflects 42% along a, 62% along b and 42% along c, a contrast of 20 points.", "Between 0.5 and 5 eV, a small sphere of it in water absorbs with its most prominent peak at 1.21 eV, where its cross-section for each volume is 10 μm² per μm³ and ε is 0.46 + 9.7i for the polarisation that absorbs most. By 5 eV that cross-section has risen further, to 65. The sphere's plasmon needs ε₁ near −3.5 and a small ε₂.", "From 2.09 eV to 3.05 eV, ε₁ is negative for one polarisation and positive for another, and that is the widest of several such stretches. But to count as hyperbolic it has to be larger in size than ε₂ in both, and no such range is 0.05 eV wide. Within that stretch it comes nearest at 2.36 eV, where ε is 13 + 25i along a, −16 + 29i along b and 12 + 25i along c.", "The remaining notes are on the crystal's structure and ground state.", "Another structure of this formula, one from Alexandria in space group P4/nmm, lies 22 meV per atom below the crystal."]}, "run_times": {"this_property": ["r²SCAN single point with independent-particle optics (6 atoms, 648 k-points, 324-point k-mesh for the optics, 63 bands, k·p interpolation between the k-points): 70 s on 4 vCPUs (Intel Xeon)."]}}